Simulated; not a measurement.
{"material": "amorphous Al₉₄Zr₆ oxynitride with 12% N", "family": "amorphous high-κ oxides", "design": {"base": "Al", "second": "Zr", "second_percent": 6, "third": null, "third_percent": 0, "fourth": null, "fourth_percent": 0, "nitrogen": 12}, "nominal_atomic_percent": {"Al": 38.47, "N": 7.09, "O": 51.98, "Zr": 2.46}, "method": "One cell of this glass, which learned potentials quenched from the melt and DFT then relaxed. One cell's values scatter about the glass's. Springs kept the hot anions from pairing. So fast a quench leaves more disorder than a real glass has, and the composition may really crystallise or unmix. VASP then calculated the cells in r²SCAN+rVV10 at one k-point, without spin. A cell counts as relaxed if no force is over 0.15 eV/Å. A learned potential proposes how the ions follow a strain or a field, and directions in which it slides are pinned. That can leave one cell's modulus a fifth too high. The moduli are Voigt's averages, an upper bound. Neighbours are counted within 1.32 times the cation's usual distance to its three nearest anions, and their means are over the cations. The mean bond length averages each kind of bond's median. The formation energy is from the elements' crystals and molecules, whose runs had their own cutoff and k-meshes, with no correction. The electrons' responses are plain r²SCAN's. The spectrum is of independent electrons on a finer mesh, with the empty bands raised by HSE06's shift. Tauc's line is fitted where α is 30,000 to 200,000 per cm, and no gap is given where it ends well below the cells' lowest transitions. The index is at 633 nm, from ε∞ in a finite field, with that spectrum's dispersion.", "check_against_measurements": {"summary": "Against measurements on dense films and bulk glasses of oxides and oxynitrides, this method's mean error, and its root-mean-square error in a change, were: density 1% low and 5% (45 cases); Young's modulus 18% low and 21% (29 cases); index 1% high and 3% (34 cases); dielectric constant κ 3% low and 37% (76 cases); Tauc gap 13% low and 23% (31 cases, and 1 with no value). Over amorphous materials of all sorts, they were 1% high and 2% for 50 bond lengths, and 1% high and 13% for 53 coordination numbers. No formation energy or thermal conductivity was compared.", "properties": {"density": {"bar": "met", "least_change_taken_as_resolved": "12%"}, "Young's modulus": {"bar": "missed, with an error in a change of 21% (23% among films), against a bar of 11% and 64% for predicting no change", "least_change_taken_as_resolved": "26%"}, "refractive index": {"bar": "missed, with an error in a change of 4.1% among films, against a bar of 3.5% and 19% for predicting no change", "least_change_taken_as_resolved": "7%"}, "dielectric constant κ": {"bar": "missed, with an error in a change of 37% (45% among films), against a bar of 15% and 90% for predicting no change", "least_change_taken_as_resolved": "57%"}, "Tauc gap": {"bar": "missed, with an error in a change of 23%, against a bar of 9% and 39% for predicting no change", "least_change_taken_as_resolved": "26%"}, "mean bond length": {"bar": "missed, with an error in a change of 2.7% among films, against a bar of 2% and 22% for predicting no change", "least_change_taken_as_resolved": "4%"}, "mean coordination number": {"bar": "missed, with an error in a change of 13% (15% among films), against a bar of 10% and 69% for predicting no change", "least_change_taken_as_resolved": "17%"}}}, "atoms_in_the_cell": {"Al": 39, "N": 7, "O": 52, "Zr": 2}, "density_g_per_cm3": 3.251, "youngs_modulus_gpa": 158.998, "mean_coordination": 4.585, "mean_bond_length_angstrom": 1.841, "formation_energy_ev_per_atom": -2.973, "static_dielectric_constant": 9.08, "refractive_index": 1.755, "tauc_gap_ev": 4.865, "bulk_modulus_gpa": 128.975, "shear_modulus_gpa": 61.411, "electronic_dielectric_constant": 3.018, "hse06_gap_between_levels_at_gamma_ev": 4.223, "failures": [], "structure_from_the_learned_potential": {"cubic_cell_side_angstrom": 10.366, "positions_angstrom": {"Al": [[0.396, 7.472, 3.055], [6.84, 7.746, 6.462], [7.349, 4.263, 2.652], [9.768, 0.153, 3.896], [2.154, 4.612, 9.015], [9.319, 9.317, 1.096], [4.014, 5.337, 6.486], [1.864, 10.295, 4.738], [4.698, 1.102, 2.55], [3.646, 0.669, 6.691], [8.447, 1.37, 9.351], [8.459, 8.962, 8.56], [2.736, 6.045, 1.855], [4.351, 3.944, 3.672], [3.309, 1.852, 9.741], [8.585, 6.004, 4.883], [0.734, 2.393, 7.875], [0.02, 4.482, 2.61], [1.932, 10.037, 2.003], [0.81, 7.159, 8.706], [5.784, 6.246, 3.583], [3.52, 6.756, 9.693], [4.609, 8.445, 5.032], [6.095, 2.596, 7.525], [4.533, 8.502, 1.834], [0.043, 5.173, 7.247], [4.756, 4.668, 0.823], [6.576, 0.655, 5.356], [8.353, 6.488, 1.161], [1.947, 3.243, 5.378], [5.989, 5.098, 8.477], [6.329, 10.129, 10.001], [9.789, 0.482, 6.606], [7.484, 1.252, 2.199], [6.367, 2.632, 0.01], [10.106, 8.076, 6.033], [1.74, 2.418, 2.628], [10.069, 3.933, 10.31], [6.33, 7.455, 9.529]], "N": [[4.247, 5.381, 2.541], [0.247, 9.698, 5.428], [2.394, 8.011, 9.014], [5.234, 6.004, 9.924], [3.573, 2.481, 2.888], [1.076, 0.815, 3.241], [0.395, 5.292, 9.099]], "O": [[8.622, 0.317, 7.885], [1.283, 3.941, 6.902], [9.022, 4.893, 6.214], [8.536, 8.176, 6.856], [8.474, 0.708, 5.05], [6.5, 6.613, 7.776], [7.043, 6.743, 4.968], [10.177, 8.595, 8.921], [4.534, 3.029, 10.162], [8.064, 2.07, 0.596], [1.104, 5.936, 2.544], [8.008, 7.265, 10.028], [2.385, 1.551, 5.758], [1.617, 8.671, 3.237], [6.607, 8.982, 8.588], [6.135, 0.909, 3.619], [2.519, 0.762, 0.502], [7.253, 2.493, 6.205], [3.374, 9.642, 5.51], [6.099, 4.387, 4.019], [0.735, 3.34, 1.389], [6.264, 3.8, 1.341], [5.903, 0.959, 1.124], [9.748, 2.64, 9.083], [2.809, 5.21, 0.229], [0.916, 3.509, 3.934], [9.151, 4.88, 1.173], [0.581, 6.832, 6.942], [0.639, 9.626, 0.817], [6.49, 1.324, 9.021], [3.746, 9.979, 2.418], [9.85, 7.167, 4.538], [3.457, 0.604, 8.455], [0.825, 0.614, 7.873], [5.108, 7.939, 3.391], [8.704, 10.278, 2.475], [3.252, 7.554, 1.108], [8.917, 4.774, 3.684], [4.499, 6.825, 5.689], [6.901, 3.661, 8.901], [3.184, 5.63, 8.04], [9.455, 7.712, 1.863], [3.374, 4.275, 5.184], [8.111, 2.628, 3.134], [5.242, 1.307, 6.48], [5.166, 4.157, 7.203], [2.05, 2.869, 9.041], [10.119, 2.202, 6.297], [7.106, 6.103, 2.325], [5.649, 8.704, 0.484], [6.096, 9.223, 5.708], [8.238, 9.988, 10.222]], "Zr": [[1.652, 9.819, 9.34], [8.711, 3.007, 5.104]]}}, "structure_relaxed_by_dft": {"cubic_cell_side_angstrom": 10.34, "positions_angstrom": {"Al": [[0.394, 7.451, 3.056], [6.822, 7.746, 6.455], [7.341, 4.266, 2.645], [9.745, 0.145, 3.874], [2.146, 4.587, 9.014], [9.293, 9.292, 1.077], [3.997, 5.319, 6.471], [1.863, 10.25, 4.716], [4.69, 1.111, 2.542], [3.636, 0.657, 6.678], [8.431, 1.368, 9.306], [8.435, 8.935, 8.542], [2.722, 6.04, 1.868], [4.342, 3.941, 3.67], [3.313, 1.842, 9.725], [8.557, 5.993, 4.883], [0.745, 2.371, 7.841], [0.012, 4.463, 2.608], [1.931, 10.009, 1.996], [0.804, 7.127, 8.696], [5.768, 6.237, 3.587], [3.517, 6.734, 9.677], [4.598, 8.427, 5.011], [6.08, 2.588, 7.506], [4.516, 8.486, 1.83], [0.034, 5.142, 7.241], [4.737, 4.658, 0.839], [6.57, 0.67, 5.346], [8.325, 6.483, 1.155], [1.935, 3.228, 5.365], [5.97, 5.09, 8.461], [6.299, 10.116, 9.961], [9.756, 0.474, 6.576], [7.469, 1.252, 2.187], [6.364, 2.64, 0.008], [10.094, 8.05, 6.024], [1.734, 2.407, 2.609], [10.011, 3.905, 10.286], [6.299, 7.446, 9.499]], "N": [[4.245, 5.391, 2.551], [0.252, 9.666, 5.41], [2.393, 7.978, 8.979], [5.233, 5.99, 9.92], [3.564, 2.496, 2.859], [1.073, 0.809, 3.235], [0.386, 5.268, 9.094]], "O": [[8.592, 0.309, 7.854], [1.278, 3.928, 6.889], [8.989, 4.87, 6.205], [8.52, 8.146, 6.844], [8.456, 0.696, 5.027], [6.457, 6.607, 7.754], [7.018, 6.736, 4.965], [10.149, 8.565, 8.908], [4.534, 3.032, 10.123], [8.06, 2.077, 0.579], [1.091, 5.914, 2.541], [7.985, 7.269, 9.997], [2.377, 1.546, 5.758], [1.627, 8.64, 3.233], [6.581, 8.966, 8.549], [6.126, 0.927, 3.607], [2.533, 0.745, 0.511], [7.24, 2.467, 6.197], [3.364, 9.61, 5.502], [6.095, 4.378, 4.017], [0.714, 3.32, 1.376], [6.249, 3.795, 1.347], [5.895, 0.966, 1.111], [9.727, 2.629, 9.037], [2.809, 5.191, 0.248], [0.907, 3.495, 3.923], [9.102, 4.864, 1.174], [0.578, 6.798, 6.936], [0.639, 9.605, 0.812], [6.472, 1.334, 8.989], [3.74, 9.962, 2.425], [9.83, 7.138, 4.534], [3.46, 0.587, 8.444], [0.813, 0.595, 7.853], [5.113, 7.931, 3.377], [8.684, 10.254, 2.455], [3.228, 7.547, 1.11], [8.897, 4.773, 3.678], [4.468, 6.801, 5.654], [6.906, 3.67, 8.882], [3.182, 5.595, 8.039], [9.439, 7.691, 1.853], [3.359, 4.26, 5.175], [8.103, 2.632, 3.112], [5.225, 1.306, 6.465], [5.159, 4.145, 7.183], [2.056, 2.846, 9.013], [10.101, 2.188, 6.266], [7.087, 6.102, 2.325], [5.608, 8.695, 0.462], [6.084, 9.211, 5.689], [8.207, 9.971, 10.186]], "Zr": [[1.661, 9.789, 9.315], [8.691, 3.004, 5.085]]}}, "run_times": ["melt and quench on the learned potential PET-MAD-S 1.6 (with VASP's single points, to correct its pressure), 6 runs (98 to 100 atoms): 6,352 to 6,648 s each on 4 vCPUs (AMD EPYC).", "r²SCAN+rVV10 relaxation in VASP, 6 runs (98 to 100 atoms): 153 to 308 s each on 16 vCPUs (AMD EPYC, Intel Xeon).", "r²SCAN response to a field in VASP, 4 runs (98 to 100 atoms): 537 to 1,121 s each on 16 vCPUs (AMD EPYC, Intel Xeon).", "r²SCAN+rVV10 force constants in VASP, 4 runs (98 to 100 atoms): 381 to 524 s each on 16 vCPUs (AMD EPYC, Intel Xeon).", "r²SCAN+rVV10 elastic constants in VASP, 6 runs (98 to 100 atoms): 475 to 875 s each on 16 vCPUs (AMD EPYC, Intel Xeon).", "HSE06 levels in VASP, 4 runs (98 to 100 atoms): 83 to 284 s each on 16 vCPUs (AMD EPYC, Intel Xeon).", "r²SCAN optical spectrum in VASP, 4 runs (98 to 100 atoms): 227 to 573 s each on 16 vCPUs (AMD EPYC, Intel Xeon)."]}